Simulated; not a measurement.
{"formula": "BaMg2Ga", "space_group": "Cmcm", "property": "electric field gradients and quadrupole couplings", "method": {"name": "r²SCAN", "program": "dft", "known_error": "In our tests on 74 crystals, 83 quadrupole couplings of various elements lay typically 10% from the measured ones, and within 25% four times in five, though small ones can be far off."}, "notes": ["The gradients are for atoms at rest. Vzz is the tensor's principal value of largest size. A coupling is the size of eQVzz/h, for the isotope's tabulated quadrupole moment Q (Stone, IAEA, INDC(NDS)-0833, 2021)."], "caution": "Some of these results are doubtful; see the notes after them.", "values": {"sites": {"Ba": {"Vzz_1e21_V_per_m2": 11.6, "asymmetry": 0.58, "isotope": "137Ba", "quadrupole_coupling_size_MHz": 66.1, "highest_NQR_line_MHz": 34.9}, "Mg": {"Vzz_1e21_V_per_m2": 1.05, "asymmetry": 0.04, "isotope": "25Mg", "quadrupole_coupling_size_MHz": 5.07, "highest_NQR_line_MHz": 1.52}, "Ga": {"Vzz_1e21_V_per_m2": -1.93, "asymmetry": 0.15, "Vzz_axis": "along a", "isotope": "69Ga", "quadrupole_coupling_size_MHz": 7.97, "highest_NQR_line_MHz": 4.0}}}, "structure": {"cell": {"a": 4.625, "b": 12.637, "c": 8.034}, "sites": [["Ba", "4c", 0, 0.0519, 0.25], ["Mg", "8f", 0, 0.3291, 0.0617], ["Ga", "4c", 0, 0.7743, 0.25]], "relaxed_in": "r²SCAN", "starting_structure": "a calculated one from the Alexandria database"}, "ground_state": {"method": "r²SCAN", "program": "dft", "energy_above_hull_meV_per_atom": 20, "magnetic_order": "none"}, "notes_on_the_results": {"notes": ["At Ga, a coarser mesh of k-points changes the gradient by 5%.", "By Löwdin's projections, Ga's p orbital along the axis of Vzz holds 1.19 electrons, and the two across it 1.14 each on average. These counts move charge from anions to cations, so they compare only between sites with like neighbours, and to about 0.03 electron. In our tests an imbalance of under 0.2 electron followed the gradient poorly.", "At Ba and Mg, a coarser mesh of k-points may change the gradient by up to a quarter, or by 0.04 × 10²¹ V/m² where it is small."]}, "run_times": {"this_property": ["r²SCAN single point with electric field gradients, 2 runs (8 atoms): 13 s (864 k-points) and 19 s (1,800 k-points) on 16 vCPUs (AMD EPYC).", "r²SCAN single point (8 atoms, 384 k-points): 29 s on 4 vCPUs (AMD EPYC).", "Together these used 10 vCPU-minutes."]}}